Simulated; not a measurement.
{"formula": "BiMn2O5", "space_group": "Pbam", "property": "the electronic and static permittivities, Born charges and optical vibrations at Γ", "method": {"name": "the dielectric response, starting from the crystal as relaxed in PBEsol", "program": "our DFT code", "in_general": "Perturbation theory gives the electronic permittivity and, except in most magnets, the Born charges. Where it can't take the ground state's functional, another stands in. Harmonic vibrations give the ions' part. Against measurements, r²SCAN's electronic permittivity was typically 5% off (HSE06's 2%), at worst 31% high or 66% low, and the top frequency 3%. Across 120 crystals, r²SCAN's static permittivity was typically 4% off below 20, and 21% above. Our DFT code gives the electrons' response and force constants. A repeat uses VASP. Our own scripts take slopes where runs give only forces or Berry phases, impose symmetry and sum rules, find the modes, and apply Gonze and Lee's formulas."}, "structure": {"cell": {"a": 7.428, "b": 8.534, "c": 5.687}, "sites": [["Bi", "4g", 0.151, 0.3304, 0], ["Mn", "4e", 0, 0, 0.2605], ["Mn", "4h", 0.0984, 0.647, 0.5], ["O", "4f", 0, 0.5, 0.2851], ["O", "4g", 0.1559, 0.0529, 0], ["O", "4h", 0.1503, 0.0699, 0.5], ["O", "8i", 0.107, 0.7969, 0.255]], "relaxed_in": "PBEsol", "starting_structure": "a measured one from the Crystallography Open Database"}, "values": {"electronic_permittivity": null, "static_permittivity": null, "refractive_index": null, "birefringence": null, "lowest_optical_vibration_at_Γ_in_cm⁻¹": null, "highest_vibration_at_Γ_without_the_longitudinal_shift_in_cm⁻¹": null, "highest_vibration_at_Γ_with_the_longitudinal_shift_in_cm⁻¹": null}, "notes_on_the_results": {"notes": ["Permittivity: no result. This cell's response would need more memory than we allow."]}, "run_times": {"this_calculation": ["Our DFT code, PBEsol DFPT Γ-point phonons, permittivity and Born charges with their ground state, out of memory (64 atoms, 75 k-points, spin-polarised): 4.0 min on 16 vCPUs (AMD EPYC)."]}}